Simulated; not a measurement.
{"formula": "Sr3Rh7Ga2", "space_group": "R-3m", "property": "plasma frequency and Fermi velocity", "method": {"name": "r²SCAN", "program": "The DFT code and BoltzTraP2 26.3.1", "known_error": "In our tests on 28 metals, its plasma frequencies missed the measured ones by 13% in the median and were mostly too high, most of all in the magnets Fe and FeSn, at 1.7 and 2.6 times the measured."}, "notes": ["BoltzTraP2 interpolated the bands from 290 irreducible k-points. The sums over the Fermi surface are at 300 K, without spin–orbit coupling. The plasma frequency is Drude's, unscreened. All electrons are taken to have one mean free path λ, which isn't calculated. Correlations that make electrons heavier are left out."], "values": {"plasma_frequency_eV": 2.61, "rms_fermi_velocity_1e5_m_per_s": 3.8, "resistivity_times_mean_free_path_1e-16_ohm_m2": 29.1, "lowest_plasma_frequency_eV": 2.05, "highest_plasma_frequency_eV": 2.85, "resistivity_times_mean_free_path_along_best_axis_1e-16_ohm_m2": 25.1, "resistivity_times_mean_free_path_along_worst_axis_1e-16_ohm_m2": 43.0}, "structure": {"cell": {"a": 5.547, "c": 24.59}, "sites": [["Sr", "3a", 0, 0, 0], ["Sr", "6c", 0, 0, 0.14], ["Rh", "3b", 0, 0, 0.5], ["Rh", "18h", 0.166, 0.834, 0.2538], ["Ga", "6c", 0, 0, 0.3346]], "relaxed_in": "r²SCAN", "starting_structure": "a calculated one from the Alexandria database"}, "ground_state": {"method": "r²SCAN", "program": "dft", "energy_above_hull_meV_per_atom": 0, "magnetic_order": "none"}, "notes_on_the_results": {"notes": ["The plasma frequency is 2.85 eV in the ab plane and 2.05 along c, with a root mean square of 2.61. On their own k-mesh, these sums have 0.33 states per eV and atom at the Fermi level.", "The resistivity times λ is 25.1 × 10⁻¹⁶ Ω m² in the ab plane and 43.0 along c, with a harmonic mean of 29.1."]}, "run_times": {"this_property": ["r²SCAN single point with band energies (12 atoms, 196 k-points, bands at 48 k-points): 23 s on 4 vCPUs (AMD EPYC).", "r²SCAN single point with band energies, 4 runs (12 atoms, 196 k-points): from 13 s (bands at 132 k-points) to 27 s (bands at 320 k-points) on 16 vCPUs (AMD EPYC), summing to 84 s.", "BoltzTraP2, band interpolation and Boltzmann transport, 3 runs (12 atoms, 8 bands): from 3 s (48 irreducible k-points) to 4 s (132 irreducible k-points) on 4 vCPUs (AMD EPYC), summing to 10 s.", "Together these used 25 vCPU-minutes."]}}